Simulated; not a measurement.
{"formula": "Cd3Sc2Ge3O12", "space_group": "Ia-3d", "property": "orbital make-up of the electronic states", "method": {"name": "r²SCAN, with Löwdin's projections of the states", "program": "our DFT code", "known_error": "In our tests on 61 crystals, our DFT code and VASP agreed within 0.05 eV on a centre and 1 point on a share nine times in ten, but another choice of orbitals often changes a share by 10 to 60% of itself, and typically moves a centre by 0.1 eV, or by 0.3 for an early metal's d and 0.7 for a metal's p."}, "notes": ["Our DFT code projects the states on free atoms' orbitals, made orthogonal by Löwdin's method, and our own script averages over energy, so counts and shares are approximate.", "A shell's centre is the mean energy of the middle 80% of its filled states, over all its element's atoms, and its marks are the means around their 10% and 90% points. Its count includes its share of the bonds, so a formally empty shell has one too.", "What a shell has below the lowest energy that is counted, as in the 2s bands of N, O and F, is left out, so its count can be short.", "In our tests against measurement (in arXiv:1505.05245 and arXiv:2007.11150), r²SCAN put the d states of Zn and Cd 1.6 to 3.2 eV too high.", "Energies are from the valence-band top, and states are counted down to −12 eV, or −17 for Cd 4d and Ge 4s. A shell may have gaps between its marks, so its centre is a mean and needn't be a level. Weight in a distant band can pull a mark far out, and the centre too.", "The shares of the highest filled and the lowest empty state are means over any states that are degenerate with them. Those within 0.3 eV can differ, since a flatter band nearby can outweigh that state.", "The d shell of Sc is wide enough to take in part of the neighbours' states, so its weight in the filled states can be too high.", "The remaining notes are on the crystal's structure and ground state.", "The gap in r²SCAN is typically 20 to 30% too narrow, by our tests."], "caution": "Some of these results are doubtful; see the notes after them.", "values": {"filled_shells": {"Cd 4d": {"electrons_per_atom": 10.0, "centre_eV": -6.02, "lower_mark_eV": -6.4, "upper_mark_eV": -4.7}, "Sc 3d": {"electrons_per_atom": 1.2, "centre_eV": -2.68, "lower_mark_eV": -5.3, "upper_mark_eV": -0.8}, "Ge 4s": {"electrons_per_atom": 0.5, "centre_eV": -6.55, "lower_mark_eV": -7.1, "upper_mark_eV": -5.4}, "Ge 4p": {"electrons_per_atom": 1.0, "centre_eV": -3.57, "lower_mark_eV": -5.1, "upper_mark_eV": -2.1}, "O 2p": {"electrons_per_atom": 5.1, "centre_eV": -2.03, "lower_mark_eV": -5.1, "upper_mark_eV": -0.4}}, "shares_within_0.3_eV_of_the_valence_band_top_percent": {"O 2p": 93, "Cd 4d": 4, "Sc 3d": 1, "the rest": 1}, "shares_within_0.3_eV_of_the_conduction_band_bottom_percent": {"O 2p": 11, "Ge 4s": 11, "the rest": 78}, "shares_of_the_highest_filled_state_percent": {"O 2p": 95, "Cd 4d": 4, "Sc 3d": 1, "the rest": 1}, "shares_of_the_lowest_empty_state_percent": {"Ge 4s": 11, "O 2p": 8, "the rest": 82}}, "structure": {"cell": {"a": 12.473}, "sites": [["Cd", "24c", 0.125, 0, 0.25], ["Sc", "16a", 0, 0, 0], ["Ge", "24d", 0.375, 0, 0.25], ["O", "96h", 0.034, 0.0526, 0.6557]], "relaxed_in": "r²SCAN", "starting_structure": "a measured one from the Crystallography Open Database"}, "ground_state": {"method": "r²SCAN", "program": "our DFT code", "energy_above_hull_meV_per_atom": 0, "magnetic_order": "none"}, "notes_on_the_results": {"notes": ["The rest of the states lies in shells that aren't named, such as most elements' outer s, or in no orbital, as between the atoms. At the conduction-band bottom it is so large that the named shells are a poor description. Most metals' empty p shells aren't projected on, so their neighbours' counts and shares take in part of that weight."]}, "run_times": {"this_property": ["Our DFT code, r²SCAN single point with density of states (80 atoms, 3×3×3 k-mesh, 7×7×7 k-mesh for the density of states): 3.7 min on 16 vCPUs (Intel Xeon)."]}}